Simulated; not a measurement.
{"formula": "Co2N", "space_group": "P-31m", "property": "a calculation that gave no result", "of": {"calculation": "magnetocrystalline anisotropy", "settings": {"functional": "r2SCAN", "self-consistent": false}}, "method": {"name": "magnetocrystalline anisotropy, for the crystal as relaxed in r²SCAN", "program": "dft"}, "notes": ["The remaining notes are on the crystal's structure and ground state.", "r²SCAN can give a metal moments that are too large, or that the real one lacks, and can choose the wrong order.", "r²SCAN puts the magnetic metals Cr, Fe and Co too low in energy beside many of their compounds, so this crystal's energy above the hull may be too high."], "caution": "The crystal's structure or ground state is in some doubt; see the notes after the results.", "structure": {"cell": {"a": 4.651, "c": 4.342}, "sites": [["Co", "6k", 0.3332, 0, 0.2448], ["N", "1a", 0, 0, 0], ["N", "2d", "1/3", "2/3", 0.5]], "relaxed_in": "r²SCAN", "starting_structure": "a calculated one from the Open Quantum Materials Database"}, "ground_state": {"method": "r²SCAN", "program": "dft", "energy_above_hull_meV_per_atom": 208, "magnetic_order": "antiferromagnetic"}, "notes_on_the_results": {"notes": ["The anisotropy is not settled, since spin–orbit coupling cants the spins or mixes the levels too strongly for second variation to hold. Second variation gives K = −213.71 MJ/m³, which isn't given as a value. Spin–orbit coupling is added to the collinear state by second variation. In r²SCAN the spin moments within atomic spheres are Co ±0.98 μB. The finest k-mesh has 2,560 points, with 97 empty bands and a smearing of 0.1 eV.", "The remaining notes are on the crystal's structure and ground state.", "Another structure of this formula, a measured one (COD 1528414) in space group Pnnm, lies 11 meV per atom below the crystal."]}, "run_times": {"this_calculation": ["r²SCAN single point with force-theorem magnetic anisotropy, 2 runs (18 atoms, 320 k-points, spin-polarised): 44 s and 1.8 min (2,560-point k-mesh for the non-self-consistent bands) on 16 vCPUs (AMD EPYC).", "pymatgen, Ewald sums of magnetic dipoles: 1 s on 4 vCPUs (AMD EPYC).", "Together these used 41 vCPU-minutes."]}}